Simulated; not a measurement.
{"material": "amorphous Ge₂₈Ga₁₇Se₅₅", "nominal_atomic_percent": {"Ga": 17.0, "Ge": 28.0, "Se": 55.0}, "how_its_cells_were_made": "A learned potential (a NEP) cooled 6 melts of about 100 atoms (starting temperature 1200 K) at 0.7 K/ps, under 0.3 GPa, and another, PET-MAD, annealed them. VASP, in r²SCAN+rVV10 without spin, then relaxed each glass's atoms and volume at 0 K. The melts were cooled under a load, which was chosen to bring six trial glasses near their measured densities. So fast a quench leaves more disorder than a real glass has, and the composition may really crystallise or unmix.", "cell": "Number 5 of 6. One cell's values scatter about the glass's.", "atoms_in_the_cell": {"Ga": 16, "Ge": 27, "Se": 53}, "structure": {"method": "A learned potential's quench, last relaxed in r²SCAN+rVV10 by our DFT code.", "cubic_cell_side_angstrom": 13.654, "positions_angstrom": {"Ga": [[13.28, 8.71, 4.06], [9.26, 0.77, 12.31], [1.25, 1.42, 11.23], [8.37, 2.19, 9.08], [11.77, 3.61, 10.85], [3.37, 0.08, 4.1], [2.8, 10.75, 4.44], [1.41, 11.25, 10.72], [12.29, 8.61, 0.57], [13.34, 12.39, 4.85], [11.63, 10.03, 11.53], [3.05, 3.9, 3.18], [0.27, 2.45, 4.46], [10.68, 10.23, 6.22], [4.65, 7.71, 3.74], [13.4, 12.05, 13.03]], "Ge": [[4.66, 9.81, 8.95], [11.53, 1.24, 6.85], [3.79, 13.34, 12.65], [8.79, 7.38, 7.43], [7.48, 3.99, 5.12], [0.45, 10.15, 7.48], [10.9, 6.91, 11.47], [6.31, 6.94, 7.11], [2.09, 1.28, 0.86], [8.12, 1.79, 1.62], [3.84, 5.04, 12.09], [6.68, 7.95, 10.87], [6.8, 1.03, 3.66], [9.83, 5.6, 13.35], [11.37, 2.86, 1.6], [5.43, 1.44, 11.55], [5.89, 11.14, 2.67], [1.51, 6.45, 1.5], [7.17, 11.96, 10.54], [5.42, 6.03, 1.01], [12.72, 5.84, 6.88], [1.85, 4.32, 8.99], [9.89, 6.64, 4.03], [6.56, 10.95, 5.25], [8.03, 13.08, 6.41], [5.53, 11.5, 12.37], [5.11, 3.63, 10.39]], "Se": [[0.8, 3.34, 2.28], [2.65, 6.25, 3.82], [8.95, 8.82, 5.29], [6.67, 7.05, 2.75], [8.5, 12.94, 3.95], [12.32, 3.54, 5.86], [6.7, 6.03, 12.69], [4.9, 7.25, 9.08], [4.95, 13.44, 2.27], [11.2, 5.5, 9.55], [10.43, 1.59, 10.34], [3.53, 7.33, 0.36], [7.44, 2.25, 12.87], [6.56, 0.46, 9.53], [7.32, 4.25, 9.56], [9.2, 12.14, 11.67], [8.94, 1.87, 6.74], [0.65, 8.85, 1.9], [9.13, 3.87, 2.22], [10.22, 0.65, 0.88], [1.53, 9.02, 5.6], [2.45, 2.88, 12.67], [3.84, 9.74, 2.52], [12.46, 6.51, 4.33], [1.93, 5.84, 10.74], [13.07, 8.05, 11.98], [1.8, 10.86, 13.04], [0.48, 12.46, 7.1], [13.56, 0.78, 13.25], [2.72, 13.31, 10.3], [7.23, 10.34, 8.84], [12.12, 0.71, 4.36], [0.03, 2.62, 9.51], [1.56, 5.41, 6.93], [12.08, 9.05, 7.78], [5.11, 8.74, 5.88], [4.67, 9.39, 11.55], [3.65, 2.83, 8.64], [10.34, 7.49, 1.27], [1.7, 9.36, 9.31], [1.47, 12.41, 3.2], [10.13, 12.22, 7.34], [12.73, 11.97, 10.58], [12.09, 4.22, 13.16], [11.47, 10.91, 0.25], [5.5, 4.96, 6.08], [4.2, 12.17, 5.82], [9.31, 5.27, 6.27], [11.84, 10.65, 4.09], [2.77, 2.22, 5.07], [9.78, 8.87, 10.69], [4.94, 3.71, 1.72], [7.04, 11.04, 0.55]]}}, "density": {"method": "The volume that VASP's r²SCAN+rVV10 gave after the learned potential's quench.", "known_error": "It was about 4% under the measured density in 32 chalcogenide glasses and films.", "g_per_cm3": 4.74}, "thermal_conductivity": {"method": "Calculated by the harmonic theory of Allen and Feldman, in r²SCAN+rVV10 without spin, by our plane-wave PAW DFT code. That relaxed the cell's atoms again at its volume, to 0.003 eV/Å, and found its force constants by perturbation theory, at 420 eV and Γ. They were interpolated to 4×4×4 wavevectors, with the long-ranged forces of the Born charges. A mode's diffusivity sums its couplings to the others by the heat flux, and we gave that sum's delta function a Gaussian's standard deviation of 0.46 meV, which is four spacings of the lower half of the modes. The modes have Bose–Einstein statistics, and the structure is frozen at every temperature. Anharmonicity, the long free paths of sound waves, any electrons' heat and a film's interfaces are left out.", "known_error": "It usually reads low, and it failed its check on changes. For about 35 chalcogenide glasses and films at room temperature, it gave a median of about 0.75 of the measured value, and 0.6 to 1.15 for eight in ten. Most bulk selenides read about 0.7, as did Ge₂Sb₂Te₅, the best-measured film, while one laboratory's films and two Te-rich glasses mostly read high. It followed the changes among bulk Ge–Ga–Se glasses, but among like tellurides it did worse than assuming none. Other temperatures are unchecked, and many such glasses soften or crystallise below 600 K.", "at_300_k_w_per_m_k": 0.201, "along_x_y_and_z_at_300_k_w_per_m_k": [0.199, 0.217, 0.187], "by_temperature_w_per_m_k": {"100 K": 0.175, "150 K": 0.189, "200 K": 0.196, "250 K": 0.199, "300 K": 0.201, "400 K": 0.203, "500 K": 0.204, "600 K": 0.205}}, "dielectric_response": {"method": "Perturbation theory in r²SCAN+rVV10 by our DFT code, on one shifted k-point, with the ions' part from the harmonic modes at Γ. One soft mode can dominate that part in a cell.", "known_error": "These weren't checked against measurements, and defect levels in a quenched cell's gap can inflate them. In 99 chalcogenide cells the electronic constant was a median 6% above that of a method in VASP, and the static one 9%. In this cell, the program warned that the k-points may be too few for this response.", "electronic_dielectric_constant": 8.85, "static_dielectric_constant": 17.8, "mean_born_charges_e": {"Ga": 2.52, "Ge": 2.19, "Se": -1.87}}, "run_times": ["r²SCAN+rVV10 relaxation, perturbation theory with a field and Allen–Feldman sums in our DFT code (96 atoms): 2,820 s on 16 vCPUs (AMD EPYC)."]}